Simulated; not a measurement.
{"conductor": "Ru (hcp)", "grain_boundary": "asymmetric 58° boundary (5 -7 2 11)/(5 -3 -2 -1)", "series": ["Asymmetric high-angle grain boundaries in Ru (hcp)"], "method_of_the_energies": "Plane-wave PAW DFT in our DFT code, at 0 K, without vibrations or spin–orbit coupling. The periodic cell has 226 atoms, and two boundaries about 15 Å apart, which an inversion makes alike. r²SCAN relaxed its atoms (to 0.015 eV/Å, on a coarser mesh, and without the program's test for saddles) and its third vector. The energies are single points on a mesh of 20 k-points in the whole zone, in a single layer along the normal, with a Gaussian smearing of 0.15 eV extrapolated to none, and with the search for lower electronic states on. Those in PBEsol and RPBE are on r²SCAN's structures, scaled evenly to each method's own bulk volume. The plane waves fade out smoothly around 450 eV in r²SCAN, 450 eV in PBEsol and 450 eV in RPBE. The boundary's energy is the excess over the perfect crystal, strained as each grain is, on the same k-points in the plane, so that much of their error cancels.", "method_of_the_resistance": "Landauer transmission at zero bias between two semi-infinite perfect crystals, from plane-wave PAW DFT in our DFT code, in r²SCAN, PBEsol and LAK (the meta-GGA of Lebeda, Aschebrock and Kümmel), all on one structure. The junction's potential comes from a slab of 337 atoms, with about 15 Å or more of each crystal, k-points that span 38 Å or more, a Gaussian smearing of 0.1 eV and no search for lower electronic states. Each crystal's potential comes from a bulk run of its own. The plane waves fade out smoothly around 450 eV in r²SCAN, 360 eV in PBEsol and 570 eV in LAK. The conductance per area, G, is averaged over the electrons' energies at 300 K, with the atoms at rest, and is summed over 50 inequivalent k-points in r²SCAN, on a fixed mesh of 12×8. With G₁ and G₂ the perfect crystals' ballistic conductances, the specific resistance is 1/G − (1/G₁ + 1/G₂)/2, a formula that takes the arriving electrons' directions to be randomised. 1 fΩ m² is 10⁻¹⁵ Ω m². The junction is one boundary of the periodic cell, cut midway to the next on each side, and not relaxed again. The program's second, refined self-consistent run was left out.", "structure_found_by": "Learned potentials only proposed the structures. 2 independent searches, and one more from their best, made 1,777 trials on the learned NEP89 and PET-MAD-XS, many with annealing, that varied the grains' slide and the boundary's number of atoms. The learned PET-MAD ranked the best. r²SCAN relaxed 5 candidates, and this is the lowest that ended soundly, as the relaxation's mesh ranked them. No larger repeat was tried, and the search kept the boundary to a layer about 10 Å thick.", "tests": "These tests began from our usual meshes, which have a single layer of k-points along the normal. We tested one randomly drawn high-angle boundary in each of nine conductors, in r²SCAN. Grains about 1.7 times as thick changed the energy by at most 3%. Outside MoSi2, they changed the resistance by 4% in Cu and by under 2% in the rest. In six, 18 Å of each crystal in place of 11, and a finer sum over k-points, each changed the resistance by under 1%. MoSi2's changed by 7% with a longer slab and by 2% with a finer sum. Searches twice as long, from other seeds, changed the energy by at most 1.9% for eight boundaries in elemental metals and eight in compounds, but two of their resistances by 5 and 9%. For one boundary each in CoAl, RhAl, IrAl, NiSi and NiSi2, 22 Å of each crystal in place of 15 changed the resistance by at most 0.4%, though a crystal's potential had strayed by up to 0.5 eV. On 15 ordered grain boundaries in 11 conductors, 25 Å of each crystal in the slab changed the resistance by at most 0.5%. As a second code, SIESTA with TBtrans repeated 21 of our smaller general boundaries and faults in PBEsol, on the same structures and by the same formula. Of those, 9 had guests, and all were drawn at random. Our DFT code's whole resistance differed from SIESTA's by a median 0.9%, and by at most 19%.", "lab_check": "This method missed its lab check. As a share of what measured polycrystals show for each boundary crossed, which is itself uncertain by up to twofold, the median resistance of three to five clean general boundaries was about 110% in Al, 30% in Cu and 30% in Ni. Against less certain measurements it was about 110% in Ag, 50% in Au and 90% in Mo. In Zn the search gave too few boundaries to compare. Earlier studies by this method missed too, as real boundaries in bulk metals resisted more than the calculated ones. These energies haven't been compared with measurements.", "geometry": {"chosen": "At random, from the boundaries with unlike planes on the two sides that fit a small periodic cell, are turned by over 15° and lie over 10° from a symmetric one. It stands for a general boundary, but isn't a draw from a real film's.", "lower grain": {"plane": "(5 -7 2 11)", "along_x": "[-1 -4 5 -3]"}, "upper grain": {"plane": "(5 -3 -2 -1)", "along_x": "[-1 -4 5 -3]"}, "disorientation_deg": 58, "that_smallest_equivalent_rotation's_axis_from_the_boundary's_normal_deg": 70, "largest_strain_of_either_grain_in_the_plane_percent": 0.56, "r²SCAN_lattice_constants_A": [2.704, 2.704, 4.262]}, "energy_J_m2": {"r²SCAN": 2.18, "PBEsol": 2.34, "RPBE": 1.99}, "resistance": {"r²SCAN": {"specific_resistance_fOhm_m2": 0.828, "conductance_per_fOhm_m2": 0.6893, "perfect_crystal's_ballistic_conductance_per_fOhm_m2": {"lower grain": 1.72, "upper grain": 1.5}, "percent_of_channels_reflected": {"lower grain": 60.0, "upper grain": 54.1}, "percent_that_must_reflect_for_want_of_a_channel_at_the_same_wavevector_of_this_cell": {"lower grain": 13.0, "upper grain": 0.0}, "change_in_the_resistance_on_every_other_k_point_percent": -0.3}, "PBEsol": {"specific_resistance_fOhm_m2": 0.829, "conductance_per_fOhm_m2": 0.6871, "perfect_crystal's_ballistic_conductance_per_fOhm_m2": {"lower grain": 1.71, "upper grain": 1.5}, "percent_of_channels_reflected": {"lower grain": 59.8, "upper grain": 54.1}, "percent_that_must_reflect_for_want_of_a_channel_at_the_same_wavevector_of_this_cell": {"lower grain": 13.0, "upper grain": 0.0}, "change_in_the_resistance_on_every_other_k_point_percent": -0.5}, "LAK": {"specific_resistance_fOhm_m2": 0.836, "conductance_per_fOhm_m2": 0.6858, "perfect_crystal's_ballistic_conductance_per_fOhm_m2": {"lower grain": 1.73, "upper grain": 1.5}, "percent_of_channels_reflected": {"lower grain": 60.3, "upper grain": 54.4}, "percent_that_must_reflect_for_want_of_a_channel_at_the_same_wavevector_of_this_cell": {"lower grain": 13.0, "upper grain": 0.0}, "change_in_the_resistance_on_every_other_k_point_percent": -0.2}}, "its_range_across_methods_as_percent_of_their_mean": 1.0, "resistivity_that_one_such_boundary_across_a_line_every_10_nm_would_add_uOhm_cm": {"r²SCAN": 8.28, "PBEsol": 8.29, "LAK": 8.36}, "resistance_over_that_of_a_wall_that_scatters_every_electron_at_random": {"r²SCAN": 1.3, "PBEsol": 1.3, "LAK": 1.3}, "copper_by_the_same_methods": {"of": "the mean of six asymmetric high-angle grain boundaries", "specific_resistance_fOhm_m2": {"r²SCAN": 0.185, "PBEsol": 0.184, "LAK": 0.19}, "this_one's_over_that": {"r²SCAN": 4.5, "PBEsol": 4.5, "LAK": 4.4}}, "another_form_of_this_boundary": {"about": "In r²SCAN, the next form, as the relaxation's mesh ranked them.", "energy_J_m2": 2.19, "specific_resistance_fOhm_m2": 0.825}, "the_boundary": {"about": "In r²SCAN, against the perfect crystal with as many atoms. An atom is disturbed if its dozen or so nearest neighbours lie, as a root mean square, over 0.26 Å from their places on either side.", "repeat's_area_A2": 100.7, "excess_volume_A3_per_A2": 0.31, "disturbed_atoms_per_nm2": 32.8, "thickness_of_their_layer_A": 5.6, "change_in_pairs_within_3.24_A_per_nm2": {"Ru–Ru": -18.4}, "shortest_distances_A": {"Ru–Ru": {"here": 2.27, "in_the_bulk": 2.64}}, "roomiest_hole's_distance_to_its_atoms_A": {"here": 2.2, "in_the_bulk": 1.89}}, "structure": {"repeat_in_the_plane_A": [[8.3278, 0.0, 0.0], [-3.5325, 12.0944, 0.0]], "lower_crystal": {"fills_the_heights_below_A": 0.0, "vectors_A": [[-8.3278, 0.0, 0.0], [3.5325, -12.0944, 0.0], [-4.8322, 5.3009, 0.269]], "atoms_A": [["Ru", 4.7, 5.729, -0.067], ["Ru", 4.047, 5.696, 2.488]]}, "atoms_between_A": [["Ru", 0.091, 6.36, 0.075], ["Ru", -0.13, 11.034, 0.2], ["Ru", 3.593, 11.67, 0.33], ["Ru", 6.898, 4.237, 0.468], ["Ru", 2.295, 4.873, 0.608], ["Ru", 2.065, 9.534, 0.733], ["Ru", -2.542, 10.171, 0.87], ["Ru", 0.769, 2.744, 1.008], ["Ru", 4.493, 3.39, 1.137], ["Ru", 4.257, 8.046, 1.274], ["Ru", -0.351, 8.68, 1.407], ["Ru", 2.965, 1.26, 1.54], ["Ru", 6.696, 1.899, 1.671], ["Ru", -1.87, 6.558, 1.822], ["Ru", 1.86, 7.181, 1.967], ["Ru", 1.622, 11.851, 2.078], ["Ru", 0.548, 0.396, 2.218], ["Ru", 0.334, 5.059, 2.365], ["Ru", 4.054, 5.709, 2.487], ["Ru", 3.816, 10.35, 2.625], ["Ru", -0.799, 11.001, 2.746], ["Ru", 2.523, 3.577, 2.905], ["Ru", 6.245, 4.206, 3.023], ["Ru", -2.333, 8.854, 3.163], ["Ru", 1.414, 9.493, 3.289], ["Ru", 4.723, 2.083, 3.415], ["Ru", 0.124, 2.718, 3.561], ["Ru", -0.109, 7.367, 3.669], ["Ru", 3.595, 7.998, 3.852], ["Ru", 6.91, 0.587, 3.966], ["Ru", 2.292, 1.212, 4.093], ["Ru", 2.084, 5.879, 4.291], ["Ru", 5.792, 6.524, 4.406], ["Ru", -2.762, 11.171, 4.508], ["Ru", 0.96, 11.825, 4.611], ["Ru", 4.293, 4.402, 4.748], ["Ru", -0.306, 5.026, 4.946], ["Ru", -0.563, 9.691, 4.975], ["Ru", 3.186, 10.341, 5.157], ["Ru", 6.484, 2.901, 5.273], ["Ru", 1.868, 3.525, 5.485], ["Ru", 1.666, 8.21, 5.628], ["Ru", 5.332, 8.805, 5.752], ["Ru", 0.36, 1.404, 5.873], ["Ru", 4.04, 2.055, 5.949], ["Ru", -0.696, 7.421, 6.194], ["Ru", 3.823, 6.713, 6.199], ["Ru", -1.037, 12.025, 6.366], ["Ru", 6.291, 0.56, 6.513], ["Ru", 6.073, 5.294, 6.71], ["Ru", 1.355, 5.915, 6.822], ["Ru", 1.221, 10.518, 6.833], ["Ru", 4.91, 11.096, 7.103], ["Ru", 3.664, 4.282, 7.206], ["Ru", -0.1, 3.706, 7.285], ["Ru", -1.23, 9.644, 7.452], ["Ru", 3.32, 9.069, 7.471], ["Ru", 5.786, 3.021, 7.731], ["Ru", 2.134, 2.173, 7.856], ["Ru", 4.255, 0.694, 8.068], ["Ru", -1.999, 7.19, 8.319], ["Ru", -0.276, 1.22, 8.344], ["Ru", 0.6, 7.926, 8.467], ["Ru", 1.86, 4.567, 8.909], ["Ru", 2.903, 11.336, 8.92], ["Ru", 0.299, 10.586, 9.148], ["Ru", 4.458, 5.55, 9.204], ["Ru", 4.135, 8.095, 9.356], ["Ru", -2.031, 11.802, 9.596], ["Ru", 5.91, 1.755, 9.702], ["Ru", -0.269, 5.754, 9.74], ["Ru", -0.016, 3.152, 9.893], ["Ru", -1.763, 9.187, 9.92], ["Ru", 3.719, 3.233, 10.239], ["Ru", 2.173, 6.69, 10.33], ["Ru", 2.02, 9.282, 10.42], ["Ru", 3.829, 0.613, 10.531], ["Ru", 6.099, 4.213, 10.79], ["Ru", 4.417, 10.259, 10.861], ["Ru", 7.774, 0.741, 10.959], ["Ru", 5.935, 6.851, 10.977], ["Ru", -0.006, 7.839, 11.317], ["Ru", 1.747, 1.78, 11.349], ["Ru", 1.556, 4.382, 11.502], ["Ru", -0.219, 10.422, 11.636], ["Ru", 3.951, 5.36, 11.859], ["Ru", 2.174, 11.454, 11.921], ["Ru", 3.75, 7.975, 12.041], ["Ru", 5.466, 1.972, 12.119], ["Ru", -0.646, 5.563, 12.48], ["Ru", -0.434, 2.946, 12.489], ["Ru", -2.191, 8.968, 12.523], ["Ru", -2.38, 11.586, 12.551], ["Ru", 1.766, 6.524, 12.974], ["Ru", 3.308, 3.119, 13.054], ["Ru", 1.55, 9.158, 13.064], ["Ru", 3.516, 0.49, 13.099], ["Ru", 3.955, 10.139, 13.504], ["Ru", 5.715, 4.113, 13.514], ["Ru", 5.475, 6.706, 13.627], ["Ru", 7.243, 0.666, 13.628], ["Ru", 1.323, 1.665, 14.024], ["Ru", -0.42, 7.683, 14.054], ["Ru", 1.09, 4.282, 14.174], ["Ru", -0.662, 10.299, 14.222], ["Ru", 3.51, 5.256, 14.592], ["Ru", 1.755, 11.307, 14.597], ["Ru", 3.289, 7.857, 14.692], ["Ru", 5.052, 1.837, 14.737], ["Ru", 7.454, 2.821, 15.152], ["Ru", 5.699, 8.845, 15.167], ["Ru", -2.85, 11.47, 15.185], ["Ru", -1.083, 5.426, 15.218]], "upper_crystal": {"fills_the_heights_above_A": 15.449, "vectors_A": [[-1.7662, 6.0472, 0.0], [-8.3278, 0.0, 0.0], [3.9499, -2.4442, 0.534]], "atoms_A": [["Ru", 7.893, 7.698, 14.07], ["Ru", 7.24, 5.427, 15.227]]}}, "run_times": ["r²SCAN relaxation of the bulk, in our DFT code (2 atoms): 11 s on 16 vCPUs (AMD EPYC).", "r²SCAN relaxation of the two strained crystals, in our DFT code (2 atoms): 22 s on one H100.", "search for the boundary's low forms, on the learned potentials NEP89, PET-MAD-XS and PET-MAD, 3 runs: 1,893 to 1,900 s each on 32 vCPUs (AMD EPYC, Intel Xeon).", "r²SCAN relaxation of a form of the boundary, in our DFT code, 5 runs (224 to 228 atoms): 16 to 30 s each on one H100.", "r²SCAN single points of the grains' perfect crystals, in our DFT code, 2 runs (2 atoms): 9 to 14 s each on one H100.", "r²SCAN single point of the bicrystal, in our DFT code, 2 runs (226 to 228 atoms): 85 to 93 s each on one H100.", "PBEsol relaxation of the bulk, in our DFT code (2 atoms): 8 s on 16 vCPUs (AMD EPYC).", "PBEsol single point of the bicrystal, in our DFT code (226 atoms): 43 s on one H100.", "PBEsol single points of the grains' perfect crystals, in our DFT code (2 atoms): 11 s on one H100.", "RPBE relaxation of the bulk, in our DFT code (2 atoms): 9 s on 16 vCPUs (AMD EPYC).", "RPBE single point of the bicrystal, in our DFT code (226 atoms): 51 s on one H100.", "RPBE single points of the grains' perfect crystals, in our DFT code (2 atoms): 12 s on one H100.", "r²SCAN transmission in our DFT code, 2 runs (337 to 338 atoms): 269 to 290 s each on one H100.", "PBEsol transmission in our DFT code (337 atoms): 243 s on one H100.", "LAK transmission in our DFT code (337 atoms): 377 s on one H100."]}